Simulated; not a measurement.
{"formula": "V6O13", "space_group": "C2/m", "property": "the elastic constants, and the bulk, shear and Young's moduli", "method": {"name": "small strains, starting from the crystal as relaxed in AM05", "program": "VASP 6.6.1", "run_in": "AM05", "as_run": ["VASP strained the relaxed crystal, in AM05."], "in_general": "The cell is strained slightly along each independent direction, its atoms are relaxed, and the elastic constants are read from the stresses, in the ground state's own method and magnetic order. The moduli are Hill's means for a dense polycrystal at 0 K. They say how a perfect crystal gives at first, and nothing of when it yields or breaks. Our DFT code, VASP or ABINIT gives the forces and stresses, and our own scripts fit the constants to them. Outside our DFT code they also relax the atoms, and they correct VASP's stress for its cutoff.", "caveats": ["The ground state's runs didn't search the filling of the open d or f shell, so a state of lower energy, perhaps with a gap, may have been missed."]}, "notes": ["VASP strained the relaxed crystal, in AM05."], "values": {"bulk_modulus_in_GPa": null, "shear_modulus_in_GPa": null, "Young's_modulus_in_GPa": null}, "structure": {"cell": {"a": 11.777, "b": 3.66, "c": 10.066, "beta": 100.75}, "sites": [["V", "4i", 0.0895, 0, 0.6365], ["V", "4i", 0.1473, 0, -0.0036], ["V", "4i", 0.2104, 0, 0.3621], ["O", "2a", 0, 0, 0], ["O", "4i", 0.0642, 0, 0.4067], ["O", "4i", 0.1144, 0, 0.8045], ["O", "4i", 0.1772, 0, 0.1971], ["O", "4i", 0.2548, 0, 0.5956], ["O", "4i", 0.3216, 0, 0.9995], ["O", "4i", 0.3804, 0, 0.3864]], "relaxed_in": "AM05", "starting_structure": "a measured one from the Crystallography Open Database"}, "notes_on_the_results": {"notes": ["Stiffness: no result. A strained cell's calculation didn't finish."]}, "run_times": {"this_calculation": ["The learned potential PET-OMat, finite-difference Hessian to precondition DFT's relaxation, 2 runs (38 atoms): 17 to 18 s each on 4 vCPUs (AMD EPYC).", "VASP, AM05 relaxation in a fixed cell for the elastic constants (38 atoms, 260 k-points, spin-polarised, 7 steps): 4.6 h on 32 vCPUs (AMD EPYC).", "VASP, AM05 relaxation in a fixed cell for the elastic constants, unfinished (38 atoms, 260 k-points, spin-polarised): 5.0 h on 32 vCPUs (AMD EPYC).", "Together these used 306 vCPU-hours."]}}